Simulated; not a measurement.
{"formula": "Sr2AgGe2", "space_group": "C2/m", "property": "electric field gradients and quadrupole couplings", "method": {"name": "r²SCAN", "program": "dft", "known_error": "In our tests on 74 crystals, 83 quadrupole couplings of various elements lay typically 10% from the measured ones, and within 25% four times in five, though small ones can be far off."}, "notes": ["The gradients are for atoms at rest. Vzz is the tensor's principal value of largest size. A coupling is the size of eQVzz/h, for the isotope's tabulated quadrupole moment Q (Stone, IAEA, INDC(NDS)-0833, 2021). A site's number counts its element's sites in the structure's order."], "caution": "Some of these results are doubtful; see the notes after them.", "structure": {"cell": {"a": 11.471, "b": 4.628, "c": 11.446, "beta": 118.39}, "sites": [["Sr", "4i", 0.0931, 0, 0.3981], ["Sr", "4i", 0.293, 0, 0.8433], ["Ag", "4i", 0.4228, 0, 0.1758], ["Ge", "4i", 0.0503, 0, 0.9269], ["Ge", "4i", 0.3852, 0, 0.393]], "relaxed_in": "r²SCAN", "starting_structure": "a calculated one from the Alexandria database"}, "values": {"sites": {"Sr1": {"Vzz_1e21_V_per_m2": -1.71, "asymmetry": 0.43, "isotope": "87Sr", "quadrupole_coupling_size_MHz": 12.6, "highest_NQR_line_MHz": 2.07}, "Sr2": {"Vzz_1e21_V_per_m2": 1.41, "asymmetry": 0.84, "isotope": "87Sr", "quadrupole_coupling_size_MHz": 10.4, "highest_NQR_line_MHz": 1.63}, "Ag": {"Vzz_1e21_V_per_m2": 16.7, "asymmetry": 0.21}, "Ge1": {"Vzz_1e21_V_per_m2": 3.09, "asymmetry": 0.39, "Vzz_axis": "at 71° to its shortest bond (to Ge)", "isotope": "73Ge", "quadrupole_coupling_size_MHz": 14.7, "highest_NQR_line_MHz": 2.41}, "Ge2": {"Vzz_1e21_V_per_m2": 7.54, "asymmetry": 0.16, "Vzz_axis": "towards a neighbouring Ge", "isotope": "73Ge", "quadrupole_coupling_size_MHz": 35.7, "highest_NQR_line_MHz": 5.94}}}, "ground_state": {"method": "r²SCAN", "program": "dft", "energy_above_hull_meV_per_atom": 12, "magnetic_order": "none"}, "notes_on_the_results": {"notes": ["By Löwdin's projections, Ge1's p orbital along the axis of Vzz holds 1.05 electrons, and the two across it 1.04 each on average; Ge2's p orbital along the axis of Vzz holds 0.89 electrons, and the two across it 1.13 each on average. These counts move charge from anions to cations, so they compare only between sites with like neighbours, and to about 0.03 electron. In our tests such counts followed large changes of a gradient, but not always those of about 10%.", "At Sr1, Sr2 and Ag, a coarser mesh of k-points may change the gradient by up to a quarter, or by 0.04 × 10²¹ V/m² where it is small.", "Where the asymmetry is near 1, Vzz's sign and axis say little."]}, "run_times": {"this_property": ["r²SCAN single point with electric field gradients, 2 runs (10 atoms): 25 s (810 k-points) and 33 s (1,512 k-points) on 16 vCPUs (AMD EPYC).", "r²SCAN single point (10 atoms, 450 k-points): 23 s on 16 vCPUs (AMD EPYC).", "Together these used 22 vCPU-minutes."]}}